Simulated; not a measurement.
{"step": "SiBr2I2* → SiBrI2* + Br*", "face": "C54-TiSi₂(111)", "about": "Part of a network of reactions for the thermal atomic layer deposition of TiSi2 on itself. The slab was cut from the crystal at rev-vdW-DF2's lattice (a = 4.805, b = 8.267, c = 8.541 Å), and is 6.9 Å thick, with its lowest 42% of atoms held and Si outermost. In rev-vdW-DF2 it had the lowest surface energy of 26 endings of 9 low-index faces that aren't polar, each in its smallest cell, at chemical potentials midway between those of the film's equilibria with its two neighbouring solids. In rev-vdW-DF2's tests of this slab with Cl, CO and an adatom, a finer k-mesh than the energies' moved an energy of adsorption by up to 0.01 eV (1.1%), a wider cell (where the site was the same) by 0.006 eV (0.5%), and more held layers by 0.04 eV (3.5%), where the percentages are of those energies' mean size. The film is taken to be this form of the crystal, though it may grow in another, or be amorphous.", "method": "Plane-wave PAW DFT in our DFT code. rev-vdW-DF2 made the structures and vibrations, from starts that learned potentials proposed, and r²SCAN+rVV10, optB88-vdW and RPBE are single points on those structures. optB88-vdW is close kin to rev-vdW-DF2, so their agreement shows little, and RPBE has no dispersion, so it binds large fragments too weakly. A star marks what is adsorbed. Each fragment is alone in its cell on a clean face, where a film that grows is crowded and rough. Energies are electronic, with no zero-point energy unless they say so. The slab is Ti24Si48, with its lowest 30 atoms held, in a cell of 1.36 nm² by 25 Å, with a dipole correction. Its k-mesh is 2×2 shifted for structures and 3×3 for energies, which are extrapolated from a Gaussian smearing of 0.2 eV. Each energy had a search for lower electronic states. rev-vdW-DF2's also tested for a magnet, and the other methods have spin only where it found one. Wavenumbers are with the slab held still, so by the reduced mass the stretch of a bond to one of its atoms is too low, by up to about half where that atom is much the lighter. Reactants and products are each at their lowest found, and apart, from runs that aren't among those timed here. For a metal complex that any cycle doses, a whole silane, H2, O2, O3 and N2O, that is only among the forms in which it lands from the gas. Free molecules and solids were relaxed in rev-vdW-DF2 too, in cells and meshes of their own, and each method has one cutoff for them and the slab. Atoms count as bonded within 1.22 times the sum of their covalent radii plus 0.1 Å, and hollows of different stacking aren't told apart.", "search": "The learned potential PET-MAD began 36 scans and 80 guesses with the bonds half made, and refined the lowest, which it also tried at 24 other places. Another learned potential climbed from 32 copies of the lowest tops. DFT tried 2 of the lowest paths, and a lower one may exist. Moves between sites and conformers are taken to be faster than the step. One calculator jumped between all these structures, which is the likely cause of any warning on its trajectory's energy.", "known_errors": ["Against 15 barriers of small molecules on Ru, Rh, Ir and NiAl, derived from measurements (three are those of functionals that match molecular beams, one of them RPBE), the mean absolute error was 0.41 eV (46% of the mean size) in rev-vdW-DF2, 0.50 (55%) in r²SCAN+rVV10, 0.35 (39%) in optB88-vdW and 0.16 (18%) in RPBE. On average rev-vdW-DF2 put the 7 from the gas 0.56 eV (77%) too low, the 5 splittings on the surface 0.29 eV (31%) too low and the 3 recombinations 0.28 eV (22%) too high. In rev-vdW-DF2, 29 differences between them of over 0.2 eV (0.87 on average) were 58% off, and 86% had the right sign. So rev-vdW-DF2 missed our pass mark (0.2 eV and 25%, with differences under 50% off and 85% right in sign). RPBE met it. Trends between faces are barely tested. No measured case had a halogen, a precursor or a large ligand, or was on Mo or a silicide.", "A random 162 steps were searched again on PET-MAD alone, about three times as hard and from another seed. In rev-vdW-DF2 its top was over 0.1 eV lower (about 14% of a typical barrier) in 24, and that much higher in 11. Only 10 of the lower ones were converged saddles that lead to the products, and those were at most 0.5 eV lower.", "As a test of the program alone, VASP made r²SCAN+rVV10 single points on the same structures for 1099 steps of smaller fragments without spin. Its barriers differed from our DFT code's by a mean 0.004 eV (0.6% of their mean size), and by at most 0.03."], "outcome": "On the lowest proposed path DFT couldn't converge this step's saddle, so the barrier is only an estimate, which may be too high or too low. The top is no stationary point: DFT relaxed it with its reacting coordinates held where PET-MAD's path was highest, and with springs on any other bond within the adsorbate that was about to part. ", "reaction_energy_eV": {"rev-vdW-DF2": -1.11, "r²SCAN+rVV10": -1.03, "optB88-vdW": -1.04, "RPBE": -0.84, "range": "0.27 eV, 27% of their mean size (0.08 eV without RPBE)", "signs": "agree"}, "in_rev-vdW-DF2": {"apart": {"SiBr2I2*": "I to 1 Ti", "Br*": "Br to 1 Si and 1 Ti", "SiBrI2*": "Si to 1 Si and 1 Ti; I to 1 Si"}, "at_the_top": {"bonds_to_the_slab_Å": {"I5–Ti(s)": [2.94], "I5–Si(s)": [3.08]}, "own_bonds_Å": {"Br1–Si2": 2.32, "Si2–Br3": 2.27, "Si2–I4": 2.55, "Si2–I5": 3.0}, "bader_charge_e": -0.51, "bader_charges_e": {"Br1": -0.6, "Si2": 1.35, "Br3": -0.59, "I4": -0.38, "I5": -0.29}, "work_function_eV": {"clean": 4.68, "with_it": 5.1}, "d_band_centre_of_the_bonded_atoms_when_clean_eV": 1.13, "largest_move_of_a_slab_atom_Å": 0.1, "wavenumbers_cm-1": "30i 14 18 21 33 40 46 57 75 80 91 116 264 325 382", "structure_Å": "Br1 0.00 0.00 2.36; Si2 0.08 -2.03 3.47; Br3 -0.15 -1.47 5.66; I4 -2.11 -3.13 2.76; I5 2.22 -3.46 1.93; Ti(s) 1.54 -3.04 -0.90; Si(s) 3.49 -4.59 -0.64"}}, "notes": ["SiBr2I2* is taken as it lands from the gas, with no full bond from its Si to the slab. A form with one may be much lower, and may be the one in which it lands on another face.", "Past the top further bonds part, to give SiBr* + Br* + 2 I*, so the path doesn't end at the equation's products, and any backward rate follows only from detailed balance.", "In RPBE the reactant lies above the free molecule at this structure, so that method's rates here mean little."], "run_times": ["a search for a fragment's poses with the learned potential PET-MAD (77 atoms): 392 s on 16 vCPUs (AMD EPYC).", "a search for a step's saddles with the learned potential PET-MAD (77 atoms): 2,427 s on 16 vCPUs (AMD EPYC).", "rev-vdW-DF2 search for a saddle and its ends in our DFT code, with the learned potential PET-MAD choosing the steps, 2 runs (77 atoms): 482 to 2,905 s each on 16 vCPUs (AMD EPYC, Intel Xeon).", "rev-vdW-DF2 relaxation of a slab in our DFT code (72 atoms): 25 s on 16 vCPUs (AMD EPYC).", "rev-vdW-DF2 single point on a slab in our DFT code, with a search for lower electronic states, 3 runs (72 to 77 atoms): 14 to 339 s each on 16 vCPUs (AMD EPYC, Intel Xeon).", "r²SCAN+rVV10 single point on a slab in our DFT code, with a search for lower electronic states, 2 runs (72 to 77 atoms): 85 to 196 s each on 16 vCPUs (AMD EPYC).", "optB88-vdW single point on a slab in our DFT code, with a search for lower electronic states, 2 runs (72 to 77 atoms): 27 to 65 s each on 16 vCPUs (AMD EPYC, Intel Xeon).", "RPBE single point on a slab in our DFT code, with a search for lower electronic states, 2 runs (72 to 77 atoms): 19 to 34 s each on 16 vCPUs (AMD EPYC).", "searches for saddles and their ends with a learned potential, and not DFT (77 atoms): 16 s on one shared H100.", "rev-vdW-DF2 force constants of an adsorbate by finite differences in our DFT code (77 atoms): 306 s on 16 vCPUs (AMD EPYC)."]}